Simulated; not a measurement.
{"formula": "C2H8N4O3", "space_group": "P2_1/c", "property": "relaxed structure and formation energy", "method": {"name": "r²SCAN+rVV10", "program": "dft", "known_error": "On molecular and organic crystals with hydrogen in our tests, none with a Hubbard U, it put 14 formation energies 0.1 eV per atom below their measured enthalpies, and made volumes 5% too small, on average. Its competing phases and elements may have used any of our builds. Put on one zero, their energies agreed within 0.13 meV per atom in nine of ten, but about one magnetic run in fifty ended in another state."}, "notes": ["The hull is built from a list of measured and predicted phases of these elements, in the same method. Most of those were relaxed by a learned potential and then loosely by DFT, which in a few left the potential's cell as it was.", "The formation energy leaves out zero-point energy, which matters with so much hydrogen, and in our tests those of compounds rich in N–H bonds lay 0.06 to 0.19 eV per atom below their measured enthalpies.", "The cohesive energy is relative to free atoms, and not to free molecules.", "An organic compound can lie far above the hull and still keep, since its bonds change only over high barriers.", "The groups are judged by their atoms' distances, and leave out bonds to metals.", "A label such as C1 counts that element's sites, in the structure's order.", "The formation energy is relative to graphite, H₂ molecules, O₂ molecules and N₂ molecules.", "Our list of phases has no other structure of this formula, so none was compared.", "In a crystal of molecules, the gap in r²SCAN+rVV10 was typically 35 to 45% narrower than by G₀W₀ in our tests."], "structure": {"cell": {"a": 8.885, "b": 4.858, "c": 12.971, "beta": 91.72}, "sites": [["C", "4e", 0.1833, -0.0185, 0.2313], ["C", "4e", 0.2406, 0.0238, 0.4825], ["H", "4e", 0.0633, 0.2351, 0.4183], ["H", "4e", 0.0643, 0.7887, 0.8224], ["H", "4e", 0.1265, 0.1532, 0.0417], ["H", "4e", 0.3244, 0.1314, 0.6233], ["H", "4e", 0.3336, 0.6943, 0.4034], ["H", "4e", 0.4124, 0.6557, 0.0679], ["H", "4e", 0.3958, 0.1968, 0.8237], ["H", "4e", 0.4617, 0.508, 0.6687], ["O", "4e", 0.0882, 0.5451, 0.6579], ["O", "4e", 0.3036, 0.1223, 0.2283], ["O", "4e", 0.4553, 0.0793, 0.8716], ["N", "4e", 0.1377, 0.2208, 0.479], ["N", "4e", 0.1494, 0.647, 0.8224], ["N", "4e", 0.2511, 0.6561, 0.9042], ["N", "4e", 0.3371, 0.4976, 0.062]], "relaxed_in": "r²SCAN+rVV10", "before_relaxation": {"source": "a measured one from the Crystallography Open Database", "space_group": "P2_1/c", "cell": {"a": 9.193, "b": 4.838, "c": 13.247, "beta": 93.07}, "sites": [["C", "4e", 0.1819, 0.0048, 0.2259], ["C", "4e", 0.2388, 0.0251, 0.4755], ["H", "4e", 0.074, 0.247, 0.4213], ["H", "4e", 0.0768, 0.733, 0.8129], ["H", "4e", 0.1249, 0.177, 0.0326], ["H", "4e", 0.3207, 0.107, 0.6124], ["H", "4e", 0.321, 0.735, 0.3974], ["H", "4e", 0.3982, 0.637, 0.0581], ["H", "4e", 0.401, 0.176, 0.8164], ["H", "4e", 0.469, 0.515, 0.6684], ["O", "4e", 0.0861, 0.5148, 0.6552], ["O", "4e", 0.3, 0.1364, 0.2231], ["O", "4e", 0.4567, 0.0687, 0.8674], ["N", "4e", 0.1382, 0.2191, 0.475], ["N", "4e", 0.1503, 0.6234, 0.8147], ["N", "4e", 0.2518, 0.6392, 0.8954], ["N", "4e", 0.3311, 0.5084, 0.0547]]}}, "values": {"formation_energy_eV_per_atom": -0.6, "energy_above_hull_meV_per_atom": 78, "cohesive_energy_eV_per_atom": 4.24, "band_gap_eV": 5.77, "gap_is_direct": false, "least_direct_gap_eV": 5.82, "density_g_per_cm3": 1.62, "volume_Å3_per_atom": 8.23, "magnetic_order": "none", "covalent_groups_of_non_metals_per_formula_unit": {"C2H6N4O2": 1, "H2O": 1}, "dimensions_of_bonding": 0, "is_polar": false, "nearest_neighbours_Å": {"H–O": 0.98, "H–N": 1.01, "C–O": 1.26, "C–N": 1.32}, "neighbours": {"C1": "2 O at 1.26 and 1.27 Å and 1 N at 1.38 Å", "C2": "3 N (1 at 1.32, 1 at 1.33 and 1 at 1.34 Å)", "H1, H2, H3, H4, H5 and H6": "1 N at 1.01 to 1.03 Å, facing 1 O at 1.77 to 1.96 Å (N–H···O 148 to 177°)", "H7 and H8": "1 O at 0.98 to 0.99 Å, facing 1 O at 1.71 to 1.74 Å (O–H···O 173 to 174°)", "O1 and O2": "1 C at 1.26 to 1.27 Å", "O3": "2 H at 0.98 and 0.99 Å (105° apart)", "N1 and N4": "2 H at 1.01 to 1.02 Å (119 to 120° apart) and 1 C at 1.32 to 1.33 Å", "N2 and N3": "1 H at 1.02 to 1.03 Å, 1 N at 1.37 Å and 1 C at 1.34 to 1.38 Å (N–N–C 120 to 121°)"}, "lowest_mixture_of_other_formulas": [{"formula": "NH4CH2O2N", "space_group": "Ibam", "share_of_atoms": 0.728, "formation_energy_eV_per_atom": -0.731, "structure_is_from": "the Materials Project"}, {"formula": "NH4HCO3", "space_group": "Pccn", "share_of_atoms": 0.147, "formation_energy_eV_per_atom": -0.965, "structure_is_from": "the Materials Project"}, {"formula": "N2", "space_group": "P4_2/mnm", "share_of_atoms": 0.088, "formation_energy_eV_per_atom": -0.047, "structure_is_from": "the Materials Project"}, {"formula": "C", "share_of_atoms": 0.037}], "energy_above_that_mixture_meV_per_atom": 78}, "measured": ["Measured at an unlisted temperature: a = 9.193 Å, b = 4.838 Å, c = 13.247 Å and β = 93.07° (Kolev and Petrova, Acta Crystallographica E, 2003; COD 2202064). The relaxed volume is 4.9% smaller. In the measured cell, the relaxed fractional coordinates put every atom but H within 0.16 Å of its measured place, and every H within 0.33 Å. A measured place of H is often rough, above all where it was found with X-rays, which hardly see H and put it too near the atom that it is bonded to.", "Measured: volume 8.65 Å³/atom (293 K, diffraction)."], "notes_on_the_results": {"notes": ["DFT reaches this structure both by itself and after a learned potential has taken the relaxation's first steps. No distortion of lower symmetry was looked for, except any that an order of spins or orbitals brings, so the crystal may be unstable against one.", "The strongest bonds, judged by their lengths, form separate C₂H₆O₂N₄ and H₂O groups, and the shortest contact between those is H–O at 1.71 Å. Between atoms other than H it is O–O at 2.69 Å.", "The relaxed crystal is itself among the listed phases, and the Materials Project or the COD lists a sample in its space group.", "No moments survive from a start with parallel spins.", "The band gap is indirect, from a point near k = (0, 0.41, 0) to a point near k = (0.1, 0, 0.46). The least direct gap lies at a point near k = (0.07, 0, −0.43). Here k is in the reciprocal axes of the conventional cell."]}, "run_times": {"relaxation_and_ground_state": ["The learned potential PET-MAD, first guess at the structure, which DFT may not use (68 atoms): 27 s on 4 vCPUs (AMD EPYC).", "r²SCAN+rVV10 single point, 2 runs (68 atoms, spin-polarised): 14 s (16 k-points) and 38 s (24 k-points) on 16 vCPUs (Intel Xeon).", "r²SCAN+rVV10 relaxation, 4 runs (68 atoms): from 14 s (12 k-points, 8 steps) to 45 s (72 k-points, 2 steps) on 16 vCPUs (Intel Xeon), summing to 1.9 min.", "r²SCAN+rVV10 single point with band energies, 3 runs (68 atoms, 24 k-points): from 9 s (bands at 24 k-points) to 18 s (bands at 22 k-points) on 16 vCPUs, summing to 42 s.", "Together these used 58 vCPU-minutes."]}}